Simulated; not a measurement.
{"formula": "HfGe", "space_group": "Fm-3m", "property": "optical response and colour of a metal", "method": {"name": "r²SCAN", "program": "dft", "known_error": "In our tests on 21 metals, its reflectance near 633 nm missed the measured one by 4 percentage points in the median, but by 19 to 28 in copper, TiN and AuAl₂, and in an earlier test by 38 in VN."}, "notes": ["The spectrum is that of independent particles, without local fields or spin–orbit coupling. The free electrons' damping isn't calculated, but taken as 0.1 eV. The transitions between bands are smeared by 0.1 eV, and their lifetimes, which would smooth peaks and dips, are left out.", "A reflectance is a flat surface's at normal incidence, and the colour is that of its mirror reflection in daylight. They and ε are means over polarisations. The film is free-standing and has that mean ε, and the sunlight is AM1.5G. The sphere is far smaller than the wavelength, and a value for a range is a mean over photon energy.", "The lowest plasmon is taken as the first energy at which ε₁ rises through zero with an ε₂ under 2, or under 5 if that zero is sharp. The strongest peak of energy loss can lie far higher. Over 8 eV ε₁ often grazes zero, so the plasmon can be many eV wide, and another zero could have counted. Its energy hasn't been tested against measurement."], "values": {"unscreened_plasma_energy_of_free_electrons_eV": 3.27, "lowest_plasmon_eV": 18.43, "interband_onset_eV": null, "reflectance_percent": {"450 nm": 47, "550 nm": 47, "633 nm": 49, "650 nm": 49}, "permittivity_at_633_nm": {"ε1": 5.6, "ε2": 19}, "interband_ε2": {"0.5 eV": 40, "0.75 eV": 34, "1 eV": 26, "1.25 eV": 22, "1.5 eV": 21, "2 eV": 18, "3 eV": 15, "5 eV": 16}, "colour_CIELAB": {"L*": 75, "a*": 0, "b*": 0, "C*": 0}, "sunlight_absorbed_by_an_opaque_piece_percent": 48, "daylight_through_a_10_nm_film_percent": 25, "absorption_of_a_small_sphere_in_water_um2_per_um3": {"400 to 700 nm": 13, "700 to 1350 nm": 5.4}, "mean_interband_ε2_from_800_to_2500_nm": 28}, "structure": {"cell": {"a": 5.417}, "sites": [["Hf", "4a", 0, 0, 0], ["Ge", "4b", 0.5, 0.5, 0.5]], "relaxed_in": "r²SCAN", "starting_structure": "a calculated one from the Open Quantum Materials Database"}, "ground_state": {"method": "r²SCAN", "program": "dft", "energy_above_hull_meV_per_atom": 6, "magnetic_order": "none"}, "notes_on_the_results": {"notes": ["The mean ε₁ first rises through zero at 0.77 eV, but with an ε₂ of 36 that is too damped to count as a plasmon. The lowest zero that is sharp, or has little loss, is the plasmon at 18.43 eV.", "The mean ε₂ of the transitions between bands is already over 1 at 0.3 eV, the lowest energy that is looked at, so no onset is given. A clear window, in which it stays under 1 just above the plasmon, is looked for only where the plasmon lies under 5 eV.", "The absorption of a small sphere of it in water has no strong, clear peak between 0.5 and 5 eV, but rises to 34 μm² per μm³ by 5 eV. The sphere's plasmon needs ε₁ near −3.5 and a small ε₂."]}, "run_times": {"this_property": ["r²SCAN single point with independent-particle optics (2 atoms, 11×11×11 k-mesh, 18 empty bands): 21 s on 4 vCPUs (AMD EPYC)."]}}